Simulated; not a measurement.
{"formula": "MgSb2H2F14", "space_group": "Pnma", "property": "electric field gradients and quadrupole couplings", "method": {"name": "r²SCAN", "program": "dft", "known_error": "In our tests on 74 crystals, 83 quadrupole couplings of various elements lay typically 10% from the measured ones, and within 25% four times in five, though small ones can be far off."}, "notes": ["The gradients are for atoms at rest. Vzz is the tensor's principal value of largest size. A coupling is the size of eQVzz/h, for the isotope's tabulated quadrupole moment Q (Stone, IAEA, INDC(NDS)-0833, 2021). A site's number counts its element's sites in the structure's order.", "Spin–orbit coupling is left out, which can move the gradients at and beside Sb. In our tests it moved some heavy elements' by next to nothing, and Bi's in Bi₂Se₃ by over half.", "Our tests had no ²H.", "The remaining notes are on the crystal's structure and ground state.", "The gap of a halide in r²SCAN is typically 25 to 35% too narrow, by our tests."], "values": {"sites": {"Mg": {"Vzz_1e21_V_per_m2": -0.52, "asymmetry": 0.57, "isotope": "25Mg", "quadrupole_coupling_size_MHz": 2.51, "highest_NQR_line_MHz": 0.712}, "Sb1": {"Vzz_1e21_V_per_m2": -15.5, "asymmetry": 0.45, "Vzz_axis": "towards a neighbouring F", "isotope": "121Sb", "quadrupole_coupling_size_MHz": 203, "highest_NQR_line_MHz": 58.9}, "Sb2": {"Vzz_1e21_V_per_m2": -9.44, "asymmetry": 0.72, "Vzz_axis": "along b (towards a neighbouring F)", "isotope": "121Sb", "quadrupole_coupling_size_MHz": 124, "highest_NQR_line_MHz": 34.4}, "H": {"Vzz_1e21_V_per_m2": 3.3, "asymmetry": 0.01, "isotope": "2H", "quadrupole_coupling_size_MHz": 0.228, "highest_NQR_line_MHz": 0.172}, "F1": {"Vzz_1e21_V_per_m2": 16.4, "asymmetry": 0.05}, "F2": {"Vzz_1e21_V_per_m2": 14.6, "asymmetry": 0.14}, "F3": {"Vzz_1e21_V_per_m2": 16.1, "asymmetry": 0.04}, "F4": {"Vzz_1e21_V_per_m2": 14.1, "asymmetry": 0.09}, "F5": {"Vzz_1e21_V_per_m2": 16.6, "asymmetry": 0.2}, "F6": {"Vzz_1e21_V_per_m2": 15.3, "asymmetry": 0.13}, "F7": {"Vzz_1e21_V_per_m2": 21.9, "asymmetry": 0.12}, "F8": {"Vzz_1e21_V_per_m2": 18.2, "asymmetry": 0.02}, "F9": {"Vzz_1e21_V_per_m2": 17.0, "asymmetry": 0.02}}}, "structure": {"cell": {"a": 12.873, "b": 12.352, "c": 6.717}, "sites": [["Mg", "4c", 0.0912, 0.25, 0.2764], ["Sb", "4a", 0, 0, 0], ["Sb", "4c", 0.3318, 0.25, 0.9666], ["H", "8d", 0.0865, 0.0932, 0.5728], ["F", "4c", 0.2196, 0.25, 0.79], ["F", "4c", 0.2368, 0.25, 0.1927], ["F", "4c", 0.4388, 0.25, 0.7763], ["F", "4c", 0.4412, 0.25, 0.1687], ["F", "8d", 0.0257, 0.027, 0.7247], ["F", "8d", 0.0637, 0.1361, 0.0692], ["F", "8d", 0.1208, 0.1331, 0.4693], ["F", "8d", 0.1285, 0.5671, 0.0189], ["F", "8d", 0.1679, 0.5991, 0.4841]], "relaxed_in": "r²SCAN", "starting_structure": "a measured one from the Crystallography Open Database"}, "ground_state": {"method": "r²SCAN", "program": "dft", "energy_above_hull_meV_per_atom": 4, "magnetic_order": "none"}, "notes_on_the_results": {"notes": ["By Löwdin's projections, Sb1's p orbital along the axis of Vzz holds 0.47 electrons, and the two across it 0.48 each on average; Sb2's p orbital along the axis of Vzz holds 0.48 electrons, and the two across it 0.48 each on average. These counts move charge from anions to cations, so they compare only between sites with like neighbours, and to about 0.03 electron. In our tests an imbalance of under 0.2 electron followed the gradient poorly."]}, "run_times": {"this_property": ["r²SCAN single point with electric field gradients (76 atoms, 54 k-points): 50 s on 16 vCPUs (AMD EPYC).", "r²SCAN single point (76 atoms, 54 k-points): 65 s on 16 vCPUs (Intel Xeon).", "Together these used 31 vCPU-minutes."]}}